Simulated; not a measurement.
{"formula": "SrCu2ZnGa", "space_group": "Imm2", "property": "relaxed structure and formation energy", "method": {"name": "r²SCAN", "program": "dft", "known_error": "On alloys and other crystals with few anions or none in our tests, it missed measured formation enthalpies by 0.05 eV per atom and volumes by 1.5% on average. Its competing phases and elements may have used any of our builds. Put on one zero, their energies agreed within 0.13 meV per atom in nine of ten, but about one magnetic run in fifty ended in another state."}, "notes": ["A learned potential took the relaxation's first steps, and DFT finished it. No distortion of lower symmetry was looked for, except any that an order of spins or orbitals brings, so the crystal may be unstable against one.", "The hull is built from a list of measured and predicted phases of these elements, in the same method. Most of those were relaxed by a learned potential and then loosely by DFT, which in a few left the potential's cell as it was.", "In our tests the cohesive energies of 22 transition metals missed by 0.4 eV per atom on average, and a compound carries its elements' errors in proportion.", "The states at the Fermi level are averaged over about 0.1 eV.", "A label such as Cu1 counts that element's sites, in the structure's order.", "The formation energy is relative to fcc Sr (ferromagnetic in r²SCAN, unlike the real metal; the moments lower that metal by about 8 meV per Sr atom), fcc Cu, hcp Zn and α-Ga.", "Our list of phases has no other structure of this formula, so none was compared."], "values": {"formation_energy_eV_per_atom": -0.189, "energy_above_hull_meV_per_atom": 92, "cohesive_energy_eV_per_atom": 2.97, "band_gap_eV": 0.0, "states_at_fermi_level_per_eV_per_atom": 0.4, "unenhanced_sommerfeld_coefficient_mJ_per_K2_per_mol_of_atoms": 0.94, "density_g_per_cm3": 6.19, "volume_Å3_per_atom": 18.76, "magnetic_order": "none", "dimensions_of_bonding": 3, "is_polar": true, "nearest_neighbours_Å": {"Cu–Ga": 2.45, "Cu–Cu": 2.49, "Cu–Zn": 2.51, "Sr–Zn": 3.28}, "neighbours": {"Sr": "4 Zn at 3.28 Å, 8 Cu (6 at 3.29 and 2 at 3.38 Å) and 4 Ga (2 at 3.31 and 2 at 3.37 Å)", "Cu1": "2 Ga at 2.45 Å, 2 Cu at 2.49 Å, 1 Zn at 2.54 Å and 4 Sr at 3.29 Å", "Cu2": "2 Cu at 2.49 Å, 2 Zn at 2.51 Å, 4 Ga at 3.03 Å and 4 Sr (2 at 3.29 and 2 at 3.38 Å) [distorted cuboctahedron]", "Zn": "3 Cu (2 at 2.51 and 1 at 2.54 Å), 2 Ga at 2.56 Å and 4 Sr at 3.28 Å", "Ga": "6 Cu (2 at 2.45 and 4 at 3.03 Å), 2 Zn at 2.56 Å and 4 Sr (2 at 3.31 and 2 at 3.37 Å) [distorted cuboctahedron]"}, "lowest_mixture_of_other_formulas": [{"formula": "SrCu2Ga", "space_group": "R-3m", "share_of_atoms": 0.313, "formation_energy_eV_per_atom": -0.279, "structure_is_from": "the Materials Project"}, {"formula": "SrCu2Zn3", "space_group": "Cmcm", "share_of_atoms": 0.261, "formation_energy_eV_per_atom": -0.209, "structure_is_from": "Alexandria"}, {"formula": "SrCu9Zn4", "space_group": "I4/mcm", "share_of_atoms": 0.243, "formation_energy_eV_per_atom": -0.118, "structure_is_from": "Alexandria"}, {"formula": "SrGa2", "space_group": "P6/mmm", "share_of_atoms": 0.183, "formation_energy_eV_per_atom": -0.602, "structure_is_from": "the Materials Project"}], "energy_above_that_mixture_meV_per_atom": 92}, "structure": {"cell": {"a": 4.239, "b": 4.322, "c": 10.241}, "sites": [["Sr", "2a", 0, 0, 0], ["Cu", "2a", 0, 0, 0.3748], ["Cu", "2b", 0, 0.5, 0.2538], ["Zn", "2a", 0, 0, 0.6223], ["Ga", "2b", 0, 0.5, 0.7556]], "relaxed_in": "r²SCAN", "before_relaxation": {"source": "a calculated one from the Alexandria database", "space_group": "Imm2", "cell": {"a": 4.226, "b": 4.38, "c": 10.491}, "sites": [["Sr", "2a", 0, 0, 0], ["Cu", "2a", 0, 0, 0.3779], ["Cu", "2b", 0, 0.5, 0.2565], ["Zn", "2a", 0, 0, 0.6214], ["Ga", "2b", 0, 0.5, 0.7547]]}}, "notes_on_the_results": {"notes": ["No lower state came from starting with parallel spins."]}, "run_times": {"relaxation_and_ground_state": ["The learned potential PET-MAD, first guess at the structure, which DFT may not use (5 atoms): 12 s on 4 vCPUs (Intel Xeon).", "r²SCAN single point, 5 runs (5 atoms): from 8 s (320 k-points, light settings) to 17 s (320 k-points, spin-polarised, light settings) on 4 vCPUs (AMD EPYC), summing to 64 s.", "r²SCAN relaxation (5 atoms, 432 k-points, 5 steps): 17 s on 4 vCPUs (AMD EPYC).", "r²SCAN relaxation (5 atoms, 960 k-points, 5 steps): 15 s on 16 vCPUs (AMD EPYC).", "r²SCAN single point with band energies (5 atoms, 480 k-points, bands at 363 k-points): 18 s on 4 vCPUs (AMD EPYC).", "Together these used 11 vCPU-minutes."]}}